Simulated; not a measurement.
{"formula": "BaNiPdO4", "space_group": "Imma", "property": "electric field gradients and quadrupole couplings", "method": {"name": "r²SCAN+U (U = 2.4 eV on Ni)", "program": "our DFT code", "known_error": "In our tests on 74 crystals, none a known magnet or with a U, 83 quadrupole couplings lay typically 10% from the measured ones, but small ones can be far off, and in four salts with nearly degenerate d orbitals Fe's Mössbauer splittings were mostly 1.6 to 3 times too large."}, "notes": ["The gradients are for atoms at rest. Vzz is the tensor's principal value of largest size. A coupling is the size of eQVzz/h, for the isotope's tabulated quadrupole moment Q (Stone, IAEA, INDC(NDS)-0833, 2021). A site's number counts its element's sites in the structure's order.", "The gradient at Ni is less sure than the known error says. In our repeats of gradients over 0.3 × 10²¹ V/m² that passed our other checks, our DFT code's and VASP's sizes differed by over a quarter at 17 of 48 sites of Ni and 12 of 44 of Ir, against 4% of all others.", "The gradients are those of the magnetic state, whose order, uneven filling of the orbitals or slight distortion can give a site a gradient or an asymmetry that the structure's symmetry forbids. Where it makes a site's atoms differ, the largest is given. An NQR line leaves out the hyperfine field of that order, which would split it.", "The remaining notes are on the crystal's structure and ground state.", "In our tests on oxides of divalent Mn or Ni, the gap in r²SCAN with a U was mostly too narrow, by up to 1.8 eV.", "r²SCAN+U can choose the wrong magnetic order, or give one to a crystal that really has none."], "caution": "The crystal's structure or ground state is in some doubt; see the notes after the results.", "values": {"sites": {"Ba": {"Vzz_1e21_V_per_m2": -13.2, "asymmetry": 0.78, "isotope": "137Ba", "quadrupole_coupling_size_MHz": 75.1, "highest_NQR_line_MHz": 41.2}, "Ni": {"Vzz_1e21_V_per_m2": 7.19, "asymmetry": 0.03, "isotope": "61Ni", "quadrupole_coupling_size_MHz": 28.2, "highest_NQR_line_MHz": 14.1}, "Pd": {"Vzz_1e21_V_per_m2": null}, "O1": {"Vzz_1e21_V_per_m2": 11.3, "asymmetry": 0.59, "Vzz_axis": "towards a neighbouring Pd", "isotope": "17O", "quadrupole_coupling_size_MHz": 7.02, "highest_NQR_line_MHz": 1.99}, "O2": {"Vzz_1e21_V_per_m2": -13.0, "asymmetry": 0.32, "Vzz_axis": "at 82° to its shortest bond (to Pd)", "isotope": "17O", "quadrupole_coupling_size_MHz": 8.02, "highest_NQR_line_MHz": 2.36}}}, "structure": {"cell": {"a": 6.267, "b": 6.24, "c": 9.9}, "sites": [["Ba", "4e", 0, 0.25, 0.6343], ["Ni", "4c", 0.25, 0.25, 0.25], ["Pd", "4a", 0, 0, 0], ["O", "8h", 0, 0.0336, 0.2052], ["O", "8i", 0.2035, 0.25, 0.0264]], "relaxed_in": "r²SCAN+U (U = 2.4 eV on Ni)", "starting_structure": "a calculated one from the Alexandria database"}, "ground_state": {"method": "r²SCAN+U", "program": "our DFT code", "energy_above_hull_meV_per_atom": 206, "magnetic_order": "ferromagnetic", "kind_of_order_is_decided_in_this_method": false}, "notes_on_the_results": {"notes": ["In 10²¹ V/m², Vzz comes out as −6.02 (asymmetry 0.12) at Pd. That isn't given as a value, since it's what is left of large parts that cancel, on which our codes have disagreed.", "By Löwdin's projections, O1's p orbital along the axis of Vzz holds 1.49 electrons, and the two across it 1.76 each on average; O2's p orbital along the axis of Vzz holds 1.81 electrons, and the two across it 1.54 each on average. These counts move charge from anions to cations, so they compare only between sites with like neighbours, and to about 0.03 electron. In our tests such counts followed large changes of a gradient, but not always those of about 10%.", "The remaining notes are on the crystal's structure and ground state.", "The magnetic order is undecided, since the lowest states are too close to rank with confidence.", "The gap depends on the order: in r²SCAN+U and on the same k-points, another state, with opposed spins and no net moment, has a gap that is 0.21 eV wider."]}, "run_times": {"this_property": ["Our DFT code, r²SCAN+U single point with electric field gradients (14 atoms, 200 k-points, spin-polarised): 23 s on 16 vCPUs (AMD EPYC).", "Our DFT code, r²SCAN+U single point (14 atoms, 200 k-points, spin-polarised): 26 s on 16 vCPUs (AMD EPYC).", "Together these used 13 vCPU-minutes."]}}